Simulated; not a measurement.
{"material": "amorphous SiO₂/largely crystalline HfO₂ with an oxide layer of 75% Sn and 25% Mg", "family": "dipole layers between amorphous silica and largely crystalline hafnia", "design": {"dopant": "Sn", "codopant": "Mg", "share": 25}, "added_cations_1e14_per_cm2": {"Mg": 1.81, "Sn": 5.44}, "method": "Learned potentials made this structure. NEP89 quenched the two films, and PET-MAD relaxed them, and then, with every mass set to 25 u, melted the middle of the stack at 5000 K, held it at 3200 K for 4.5 ps, cooled it to 1400 K in 9 ps and then to 100 K, and relaxed it. r²SCAN at 500 eV (PAW, Γ point, dipole correction) then relaxed it for up to 12 steps, towards 0.12 eV/Å. Atoms tagged 0 stayed where the potentials put them, and those tagged 2 moved as one body. The undoped stacks' and crystalline oxides' values were calculated beforehand in the DFT code, with the same PAW files. A threshold shift is the vacuum step of a blank, which is the same stack with a layer of HfO₂, less this stack's.", "check_against_measurements": "This method missed its check: for six elements, differences between mean shifts were 0.32 V off, where 0.25 was allowed and predicting no change gives 0.44. That supports a large change's direction, and not its size. The other quantities are unchecked. No measured shift was compared for Sn.", "limits": "There is no silicon channel, gate metal or fixed charge, and the layer was put at the interface by hand. The potentials have no explicit long-range electrostatics. PET-MAD's energies favour large dipoles more than r²SCAN's do, so it probably exaggerates differences between layers. The slab's free faces can set its gap. The melt's height is fixed by an assumed volume for each oxide, which the added thickness mostly repeats.", "note": "This is one small glass. Its step scatters from glass to glass by 0.6 to 1.2 V, depending on the layer, so only the mean of many is a prediction. A state's shares are as the DFT code divides it among the atoms, and another division would give other shares.", "zero_of_the_shifts": "The blank only adds HfO₂ to HfO₂, which should shift nothing, yet its vacuum step lies 0.26 ± 0.05 V from that of the stack with no layer, for an unknown cause. So the zero of these shifts is unsure by about that much, and those from the blank were mostly more negative than the measured ones. This layer's mean shift is negative from the blank and positive from the stack with no layer, so the calculation doesn't show which way it moves a threshold.", "threshold_shift_of_all_cells_V": {"mean": -0.098, "standard_error": 0.077, "cells": 116, "mean_from_the_stack_with_no_layer": 0.179}, "r2SCAN": {"vacuum_step_hafnia_less_silica_eV": -1.836, "slab_gap_eV": 2.952, "highest_filled_state_shares": {"O": 0.94, "Si": 0.04, "Hf": 0.01, "Sn": 0.0, "Mg": 0.01}, "lowest_empty_state_shares": {"O": 0.57, "Si": 0.01, "Hf": 0.07, "Sn": 0.34, "Mg": 0.01}, "threshold_shift_V": 0.56, "largest_force_left_eV_per_angstrom": 0.098, "dopants": {"Mg": {"effective_coordination_number": 3.87, "oxygen_bond_angstrom": 1.994, "share_of_its_oxygens_on_Si": 0.75, "share_of_its_oxygens_on_Hf": 0.38}, "Sn": {"effective_coordination_number": 4.85, "oxygen_bond_angstrom": 2.01, "share_of_its_oxygens_on_Si": 0.5, "share_of_its_oxygens_on_Hf": 0.46}}, "Si_O_Si_bridges": 39, "oxygens_on_one_Si": 18, "O_O_bonds": 0}, "structure_from_the_learned_potentials": {"cell_angstrom": [10.5, 10.5, 29.0], "elements": "O O O O O O Si O Si Si Si O O O O O Si Si Si O O O O O O Si Si Si O O O Si O O O O Si O O O O Si O O O O Si Si O O Si Si O O Si O O O O O Si Si Si Si O O O Si O O O Si O O Hf O O Hf Hf Hf O O O Hf O O O O Hf O O O Hf O O Hf O O O O Hf O Hf O O Hf O O O O O O Hf Hf Hf O Hf Hf O O O Hf Hf O Hf O O O Hf O Hf O O O O O O O O Hf Hf O O Hf O O Sn Sn Mg Sn O O Sn Sn Sn O O O O O O O O Mg O O", "tags": "0100011001001011101011011001110111101000011011110111000011000001101010102222111211211221221221212221112212222111221111111222111212112121212222111111111111111111111111", "positions_angstrom": [[2.609, 7.785, 8.23], [3.532, 6.214, 11.201], [5.663, 5.964, 8.447], [4.306, 8.141, 6.282], [8.296, 1.01, 6.118], [6.73, 7.7, 12.136], [10.06, 4.834, 11.672], [8.242, 5.737, 7.442], [5.286, 4.387, 8.381], [8.804, 6.508, 14.886], [10.488, 8.053, 6.396], [6.395, 3.799, 7.371], [5.936, 5.249, 11.872], [2.153, 3.563, 5.662], [5.606, 3.676, 9.828], [1.164, 9.793, 9.496], [3.132, 5.739, 15.02], [8.825, 5.439, 5.955], [1.271, 8.247, 9.031], [3.838, 4.085, 7.719], [4.936, 0.718, 10.437], [1.008, 5.58, 12.012], [0.274, 1.742, 5.952], [6.525, 0.481, 12.635], [3.867, 0.448, 12.963], [6.728, 1.001, 6.448], [0.624, 3.317, 6.196], [3.154, 9.604, 13.56], [7.692, 6.962, 9.706], [9.753, 0.718, 10.827], [6.477, 1.127, 8.076], [5.878, 0.128, 9.239], [0.288, 2.114, 19.67], [7.146, 9.982, 9.988], [7.436, 3.348, 12.099], [6.797, 8.0, 7.466], [0.88, 3.547, 9.325], [1.538, 8.068, 5.878], [9.853, 0.628, 8.146], [2.889, 5.972, 6.206], [6.051, 10.086, 6.025], [2.072, 5.91, 10.751], [1.165, 1.97, 9.581], [4.785, 4.361, 5.302], [4.994, 2.644, 12.162], [2.033, 4.623, 9.763], [5.951, 3.748, 11.434], [0.207, 0.63, 9.535], [9.567, 6.902, 5.658], [10.14, 4.031, 10.272], [5.057, 1.026, 12.026], [8.029, 7.213, 11.26], [9.976, 4.324, 5.626], [4.895, 9.647, 8.346], [7.15, 6.618, 8.259], [6.222, 2.207, 5.465], [8.973, 0.009, 13.608], [1.276, 7.281, 10.327], [7.487, 4.775, 5.192], [0.604, 3.731, 7.75], [3.409, 4.463, 6.185], [5.507, 8.925, 7.028], [6.265, 3.812, 5.751], [8.26, 3.831, 13.423], [3.428, 6.342, 16.524], [0.049, 7.833, 8.047], [9.82, 3.873, 12.955], [2.859, 7.511, 6.646], [9.088, 8.439, 11.388], [9.984, 9.557, 6.047], [7.333, 1.073, 16.375], [9.77, 0.587, 6.539], [8.824, 3.514, 21.793], [1.831, 8.764, 21.8], [7.075, 10.178, 22.279], [3.575, 1.118, 23.808], [10.416, 4.636, 19.919], [2.256, 8.2, 16.347], [1.912, 3.395, 19.632], [5.326, 2.265, 23.381], [2.328, 2.272, 17.664], [0.323, 8.999, 15.873], [3.58, 8.81, 23.759], [10.482, 5.437, 17.942], [8.816, 5.836, 11.645], [1.828, 6.043, 21.991], [7.077, 6.369, 23.803], [8.802, 1.705, 18.348], [7.076, 4.928, 22.277], [1.827, 3.515, 21.796], [8.811, 6.745, 18.518], [5.33, 3.512, 21.794], [3.576, 10.177, 22.282], [7.162, 4.654, 20.148], [8.826, 8.762, 21.797], [3.622, 0.778, 18.401], [0.078, 6.369, 23.805], [5.325, 0.791, 21.993], [7.077, 1.12, 23.803], [8.133, 2.642, 14.526], [8.757, 2.552, 16.468], [1.947, 4.992, 18.32], [8.826, 2.266, 23.378], [3.578, 3.56, 23.753], [5.772, 7.11, 18.715], [1.829, 7.514, 23.383], [1.827, 0.792, 21.992], [0.076, 1.12, 23.806], [3.578, 6.367, 23.804], [1.502, 9.434, 13.257], [9.608, 7.25, 13.772], [3.666, 4.619, 20.12], [0.077, 10.179, 22.281], [3.577, 4.928, 22.277], [8.818, 3.162, 19.782], [0.045, 3.738, 16.68], [5.321, 3.253, 19.68], [3.803, 6.082, 18.557], [10.279, 1.199, 16.27], [7.028, 2.111, 19.942], [6.801, 9.877, 20.064], [5.327, 7.515, 23.379], [1.827, 2.265, 23.381], [0.076, 8.81, 23.756], [5.152, 8.727, 19.677], [3.491, 9.991, 20.083], [3.514, 2.115, 19.914], [8.826, 0.789, 21.991], [1.94, 8.609, 19.612], [5.325, 8.763, 21.794], [6.941, 0.604, 18.412], [2.001, 6.901, 14.673], [5.327, 6.04, 21.988], [1.848, 10.132, 17.961], [7.074, 8.811, 23.753], [8.865, 9.776, 18.007], [7.077, 3.562, 23.755], [3.342, 8.156, 18.065], [0.074, 3.562, 23.752], [0.076, 4.93, 22.278], [8.827, 7.515, 23.382], [8.828, 6.042, 21.991], [3.469, 7.283, 20.209], [0.009, 0.456, 18.458], [5.216, 9.982, 18.052], [5.308, 1.927, 18.126], [8.258, 10.203, 11.622], [4.952, 6.799, 12.472], [0.849, 7.453, 13.102], [1.579, 2.761, 15.87], [0.764, 7.497, 18.071], [3.889, 8.405, 12.826], [7.125, 5.715, 18.44], [0.248, 0.019, 14.498], [9.34, 8.126, 17.068], [1.592, 1.48, 14.4], [3.221, 9.508, 15.208], [9.907, 6.209, 16.136], [8.43, 4.182, 17.884], [2.592, 4.229, 15.087], [7.995, 5.161, 14.378], [4.45, 5.86, 14.141], [0.324, 9.846, 20.078], [7.342, 0.807, 14.422], [5.392, 4.678, 18.148], [7.848, 7.5, 15.825]]}, "structure_after_r2SCAN": {"cell_angstrom": [10.5, 10.5, 29.0], "elements": "O O O O O O Si O Si Si Si O O O O O Si Si Si O O O O O O Si Si Si O O O Si O O O O Si O O O O Si O O O O Si Si O O Si Si O O Si O O O O O Si Si Si Si O O O Si O O O Si O O Hf O O Hf Hf Hf O O O Hf O O O O Hf O O O Hf O O Hf O O O O Hf O Hf O O Hf O O O O O O Hf Hf Hf O Hf Hf O O O Hf Hf O Hf O O O Hf O Hf O O O O O O O O Hf Hf O O Hf O O Sn Sn Mg Sn O O Sn Sn Sn O O O O O O O O Mg O O", "tags": "0100011001001011101011011001110111101000011011110111000011000001101010102222111211211221221221212221112212222111221111111222111212112121212222111111111111111111111111", "positions_angstrom": [[2.609, 7.785, 8.23], [3.524, 6.201, 11.149], [5.663, 5.964, 8.447], [4.306, 8.141, 6.282], [8.296, 1.01, 6.118], [6.769, 7.637, 12.141], [10.056, 4.74, 11.621], [8.242, 5.737, 7.442], [5.286, 4.387, 8.381], [8.658, 6.404, 14.681], [10.488, 8.053, 6.396], [6.395, 3.799, 7.371], [5.92, 5.198, 11.85], [2.153, 3.563, 5.662], [5.544, 3.635, 9.799], [1.17, 9.769, 9.5], [2.971, 5.672, 14.79], [8.825, 5.439, 5.955], [1.27, 8.227, 9.034], [3.838, 4.085, 7.719], [4.887, 0.741, 10.374], [0.992, 5.493, 11.961], [0.274, 1.742, 5.952], [6.438, 0.416, 12.516], [3.772, 0.439, 12.885], [6.728, 1.001, 6.448], [0.624, 3.317, 6.196], [3.08, 9.565, 13.443], [7.681, 6.957, 9.702], [9.754, 0.699, 10.805], [6.477, 1.127, 8.076], [5.856, 0.137, 9.216], [0.107, 1.911, 19.406], [7.108, 9.94, 9.942], [7.41, 3.26, 11.924], [6.797, 8.0, 7.466], [0.904, 3.494, 9.303], [1.538, 8.068, 5.878], [9.853, 0.628, 8.146], [2.889, 5.972, 6.206], [6.051, 10.086, 6.025], [2.064, 5.86, 10.722], [1.211, 1.923, 9.552], [4.785, 4.361, 5.302], [4.946, 2.625, 12.15], [2.043, 4.58, 9.738], [5.901, 3.704, 11.383], [0.221, 0.609, 9.52], [9.567, 6.902, 5.658], [10.145, 3.926, 10.24], [4.985, 1.009, 11.966], [8.061, 7.171, 11.245], [9.976, 4.324, 5.626], [4.895, 9.647, 8.346], [7.15, 6.618, 8.259], [6.222, 2.207, 5.465], [8.865, -0.081, 13.494], [1.262, 7.25, 10.334], [7.487, 4.775, 5.192], [0.604, 3.731, 7.75], [3.409, 4.463, 6.185], [5.507, 8.925, 7.028], [6.265, 3.812, 5.751], [8.178, 3.726, 13.278], [3.189, 6.199, 16.33], [0.049, 7.833, 8.047], [9.762, 3.781, 12.896], [2.859, 7.511, 6.646], [9.118, 8.408, 11.32], [9.984, 9.557, 6.047], [7.15, 0.918, 16.183], [9.77, 0.587, 6.539], [8.594, 3.277, 21.545], [1.601, 8.528, 21.552], [6.844, 9.941, 22.03], [3.344, 0.882, 23.559], [10.204, 4.425, 19.687], [2.078, 8.084, 16.152], [1.712, 3.187, 19.384], [5.096, 2.029, 23.133], [2.188, 2.127, 17.392], [0.155, 8.87, 15.692], [3.349, 8.573, 23.51], [10.287, 5.262, 17.718], [8.838, 5.769, 11.552], [1.597, 5.806, 21.742], [6.847, 6.132, 23.554], [8.608, 1.499, 18.148], [6.845, 4.691, 22.029], [1.596, 3.278, 21.548], [8.6, 6.543, 18.288], [5.099, 3.275, 21.546], [3.345, 9.941, 22.034], [6.946, 4.451, 19.896], [8.595, 8.526, 21.548], [3.423, 0.579, 18.138], [-0.153, 6.132, 23.557], [5.094, 0.554, 21.745], [6.846, 0.883, 23.555], [7.991, 2.532, 14.366], [8.599, 2.369, 16.281], [1.739, 4.813, 18.1], [8.595, 2.029, 23.13], [3.347, 3.324, 23.504], [5.565, 6.896, 18.508], [1.598, 7.277, 23.134], [1.596, 0.556, 21.744], [-0.155, 0.884, 23.557], [3.348, 6.13, 23.555], [1.438, 9.375, 13.088], [9.483, 7.203, 13.628], [3.456, 4.406, 19.876], [-0.154, 9.943, 22.033], [3.346, 4.691, 22.029], [8.61, 2.966, 19.547], [-0.125, 3.573, 16.468], [5.104, 3.043, 19.427], [3.59, 5.882, 18.331], [10.119, 1.023, 16.086], [6.814, 1.914, 19.698], [6.582, 9.659, 19.824], [5.097, 7.278, 23.13], [1.596, 2.029, 23.132], [-0.155, 8.574, 23.508], [4.928, 8.525, 19.426], [3.278, 9.796, 19.845], [3.301, 1.902, 19.665], [8.596, 0.553, 21.742], [1.731, 8.412, 19.396], [5.094, 8.526, 21.546], [6.735, 0.41, 18.188], [1.882, 6.866, 14.424], [5.097, 5.803, 21.74], [1.649, 9.941, 17.736], [6.843, 8.574, 23.505], [8.644, 9.589, 17.776], [6.846, 3.325, 23.507], [3.168, 7.99, 17.875], [-0.157, 3.325, 23.504], [-0.154, 4.693, 22.03], [8.596, 7.278, 23.134], [8.597, 5.805, 21.743], [3.234, 7.064, 19.985], [-0.196, 0.252, 18.225], [5.018, 9.786, 17.808], [5.1, 1.735, 17.878], [8.237, 10.162, 11.525], [4.954, 6.78, 12.402], [0.689, 7.451, 12.848], [1.45, 2.703, 15.628], [0.562, 7.333, 17.857], [3.938, 8.42, 12.756], [6.915, 5.515, 18.19], [0.146, -0.091, 14.343], [9.171, 7.945, 16.869], [1.4, 1.432, 14.171], [3.045, 9.471, 15.097], [9.755, 6.056, 15.917], [8.232, 3.994, 17.645], [2.415, 4.163, 14.794], [7.856, 5.066, 14.177], [4.355, 5.823, 14.024], [0.097, 9.632, 19.839], [7.201, 0.677, 14.273], [5.176, 4.488, 17.903], [7.684, 7.363, 15.627]]}, "run_times": ["melt and quench of 2 cells with the learned potential PET-MAD, 64 runs (166 atoms): 2,126 to 6,181 s each on 4 vCPUs (AMD EPYC, Intel Xeon).", "r²SCAN relaxation, 127 runs (166 atoms): 137 to 1,280 s each on 16 vCPUs (AMD EPYC, Intel Xeon).", "HSE06 single point, 4 runs (166 atoms): 487 to 764 s each on 16 vCPUs (AMD EPYC, Intel Xeon)."]}